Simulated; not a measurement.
{"defect": "interstitial O", "place": "2.7 Å into the amorphous Al₂O₃ from interface 1, amorphous ZrO₂ under amorphous Al₂O₃", "stack": "amorphous ZrO₂ on amorphous Al₂O₃", "series": ["interstitial O beside site 228 in a stack of amorphous HfO₂ on amorphous Al₂O₃, and in stacks made from the same glass, by the share of Zr among Hf and Zr", "interstitial O in a stack of amorphous ZrO₂ on amorphous Al₂O₃, by its depth at interface 1, amorphous ZrO₂ under amorphous Al₂O₃"], "model": "The clean cell has 250 atoms and is 11.0 × 11.0 Å in the plane. It repeats 12 Å of amorphous ZrO₂ and 11 Å of amorphous Al₂O₃, with no vacuum. The periodic stack has 12 Å of amorphous ZrO₂ and 11 Å of amorphous Al₂O₃, with two abrupt interfaces and no hydrogen. Both glasses were melted and quenched together, with walls to keep their cations from mixing, on the learned potential NEP89, and then annealed on the learned potential PET-MAD, while a restraint kept the layers from polarising along the normal. This one was chosen from 8 that r²SCAN relaxed, by their energies, gaps, built-in fields and odd coordinations. It was made with Hf, of which Zr then replaced all. r²SCAN aged it by keeping whichever of 294 local disturbances lowered it, and relaxed its atoms and its period at a fixed area. The glass rearranged a little on that replacement, with atoms moving by up to 1.3 Å. It is one model of many possible local structures.", "method": "Plane-wave PAW DFT in our DFT code, with waves that fade out about a cutoff of 510 eV and end at 561, the one k-point (¼, ¼, ¼) and 0.01 eV of Gaussian smearing. The meta-GGA r²SCAN and the screened hybrid HSE06 each relaxed all the atoms, at a fixed lattice. The learned potential PET-MAD, which knows no charge, relaxed 76 starts near this site and proposed 27 forms. Rough neutral single points, and then the relaxed states' orbitals, suggested which charges could be stable with the Fermi level between about -0.2 and 5.4 eV on HSE06's scale below. No charge past ±4 was tried, nor past ±2 in a cell that differs from the clean one only by an O atom or an added H. r²SCAN relaxed the likeliest forms, and some that were built by rule, with the charge +2, +1, 0, −1 or −2. In each charge that it held, it also relaxed any new form among the lowest two that another learned potential found from those forms and 32 or more distortions. That search had two rounds, whose starts and forms are counted together, repeats included. The second had more and other distortions, and handed up to twice as many forms to r²SCAN. HSE06 relaxed the lowest of them and further starts, with the charge +2, +1, 0, −1 or −2. Each charge's lowest state was then solved again, in every functional, with a free spin and a search for lower electronic states. A charge counts only if it stays at the defect. Its periodic images are removed by this study's own solution of Komsa and Pasquarello's model, with a Gaussian charge and a fitted dipole between layers of calculated permittivity, lined up at the far atoms. As a check, HSE06 relaxed each state again in a cell of twice the area, without that search. A layer's band edges are calculated apart, in the same functional on a k-mesh, and lined up by the potential at its inner atoms. They are the bulk material's, and lack a thin layer's confinement, though a monolayer's are those of the lone sheet. A crystal's have r²SCAN's shift from spin–orbit coupling, which nothing else has, and a glass's lie in the tails of its bands. No energy has vibrations or temperature.", "known_errors": "Against 10 measured levels of dangling bonds at Si and SiC under SiO₂, HSE06 was 0.58 eV off on average (28% of the gap). That failed our check, as it did no better between like cases than predicting no change. On Si its +1/0 levels were on average 0.31 eV too low (28%), and its 0/−1 levels 0.13 eV too high (12%). On SiC those of a C adatom over a second-layer C, which may not be the measured centre, were 2.01 eV too high (62%). Against 46 measured levels of main-group defects in bulk crystals, placed in the middle of such stacks' channels, HSE06 gave a value for 43, and was 0.13 eV off on average (7% of the gap). That missed our marks, but beat predicting no change between like cases. Against 24 measured levels of transition metals placed likewise, HSE06 was 0.18 eV off on average (13% of the gap). That passed our check. Against 9 measured levels in insulators, which are less surely assigned, HSE06 gave a value for 7, and was 0.54 eV off on average (8% of the insulator's calculated gap), mostly too low. That missed our marks, but beat predicting no change between like cases. Against 36 measured valence offsets at insulators, HSE06 was 0.73 eV off on average (36% of their size), mostly too low. That missed our marks, but beat predicting no change between like cases. HSE06's isotropic hyperfine couplings were a median of 22% from 9 measured ones. That missed our marks, but beat predicting no change between like cases. A 4×4 k-mesh moved r²SCAN's formation energies of seven defects by up to 0.03 eV (about 1%) in a stack on Si that is 12 Å wide, and a Si vacancy's by 0.18 eV (about 5%) in one of 11 Å. The search for forms had one round unless the method says two, and it can miss a lower one, above all in a glass. After one round, a harder search put some charge over 0.1 eV lower in r²SCAN in 18 of 70 random defects, by 0.55 eV on average (19% of those formation energies) and up to 1.3. After two, a third round did so in 8 of 50 others, by 0.47 eV on average (23% of those formation energies) and up to 1.0. A state with fewer than two unpaired electrons had our DFT code's light search for lower electronic states, and its standard one lowered none of 180 such states. In 139 defects, VASP's r²SCAN levels on the same structures differed by 0.02 eV on average (0.8% of the first layer's HSE06 gap).", "notes": ["In HSE06's charge +2 two separate pairs of anions have bonded to each other (O50–O221 and O116–O251). A neutral interstitial makes one such peroxide, and the second takes the two holes. A level that makes it may be the stack's own, and the search reaches it beside only some defects.", "In HSE06's charge −1 the atoms that have moved or rebonded reach nearly or right across the cell, so that form may need its own periodic images. ", "In charge −1 it lies 1.1 Å into the amorphous Al₂O₃ from interface 1, amorphous ZrO₂ under amorphous Al₂O₃.", "In charge −2 it lies 1.0 Å into the amorphous Al₂O₃ from interface 1, amorphous ZrO₂ under amorphous Al₂O₃."], "conventions": "Edges, levels and orbitals count from each functional's own valence edge of amorphous ZrO₂, where that layer comes nearest to the defect. A formation energy has the Fermi level there, and exchanges atoms with O₂ molecules. Atoms keep their numbers in the clean stack. The near atoms' places count from the defect's centre, with z across the layers. Each is at its periodic image nearest that, so a bond may cross the cell's edge. An IAO charge is an atom's charge in our DFT code's intrinsic atomic orbitals. A distortion includes any shift of whole layers against each other, which so small a cell can exaggerate.", "band_edges_eV": {"HSE06": {"amorphous ZrO₂": {"valence": 0.0, "conduction": 5.06}, "amorphous Al₂O₃": {"valence": 0.04, "conduction": 5.48}}, "HISS": {"amorphous ZrO₂": {"valence": 0.0, "conduction": 5.85}, "amorphous Al₂O₃": {"valence": -0.03, "conduction": 6.48}}, "TASK": {"amorphous ZrO₂": {"valence": 0.0, "conduction": 4.67}, "amorphous Al₂O₃": {"valence": 0.12, "conduction": 6.24}}, "r²SCAN": {"amorphous ZrO₂": {"valence": 0.0, "conduction": 3.99}, "amorphous Al₂O₃": {"valence": 0.14, "conduction": 4.51}}}, "lowest held charges as the Fermi level rises through the gap of amorphous ZrO₂": {"HSE06": ["+2", "0", "−1", "−2"], "HISS": ["+2", "0", "−2"], "TASK": ["+2", "−1", "−2"], "r²SCAN": ["+2", "0", "−1", "−2"]}, "charge_transition_levels": [{"charges": "+2/+1", "eV": {"HSE06": 1.57, "HISS": 2.03, "TASK": 0.53, "r²SCAN": 0.69}, "against amorphous ZrO₂": {"in the gap": ["HSE06", "HISS", "TASK", "r²SCAN"]}, "in_HSE06": {"both_charges_can_be_the_lowest": false, "mass_weighted_distortion_angstrom_root_u": 12.9, "note": "The two charges differ in their bonds, so the distortion and any relaxation energy include that rebonding, which may have a barrier.", "from the edges of amorphous ZrO₂, eV": {"over_valence": 1.57, "under_conduction": 3.5}, "from the edges of amorphous Al₂O₃, eV": {"over_valence": 1.52, "under_conduction": 3.91}, "eV in a cell of twice the area": 1.45}}, {"charges": "+2/0", "eV": {"HSE06": 1.35, "HISS": 1.82, "TASK": 0.44, "r²SCAN": 0.54}, "against amorphous ZrO₂": {"in the gap": ["HSE06", "HISS", "TASK", "r²SCAN"]}, "in_HSE06": {"both_charges_can_be_the_lowest": true, "mass_weighted_distortion_angstrom_root_u": 13.4, "note": "The two charges differ in their bonds, so the distortion and any relaxation energy include that rebonding, which may have a barrier.", "from the edges of amorphous ZrO₂, eV": {"over_valence": 1.35, "under_conduction": 3.71}, "from the edges of amorphous Al₂O₃, eV": {"over_valence": 1.31, "under_conduction": 4.13}, "eV in a cell of twice the area": 1.3}}, {"charges": "+1/0", "eV": {"HSE06": 1.14, "HISS": 1.62, "TASK": 0.35, "r²SCAN": 0.39}, "against amorphous ZrO₂": {"in the gap": ["HSE06", "HISS", "TASK", "r²SCAN"]}, "in_HSE06": {"both_charges_can_be_the_lowest": false, "mass_weighted_distortion_angstrom_root_u": 3.3, "from the edges of amorphous ZrO₂, eV": {"over_valence": 1.14, "under_conduction": 3.92}, "from the edges of amorphous Al₂O₃, eV": {"over_valence": 1.1, "under_conduction": 4.34}, "at the fixed atoms of charge +1": {"vertical_level_eV": 3.01, "relaxation_energy_eV": 1.87}, "at the fixed atoms of charge 0": {"vertical_level_eV": -0.06, "relaxation_energy_eV": 1.2}, "eV in a cell of twice the area": 1.15}}, {"charges": "0/−1", "eV": {"HSE06": 1.61, "HISS": 2.29, "TASK": -0.04, "r²SCAN": 0.54}, "against amorphous ZrO₂": {"in the gap": ["HSE06", "HISS", "r²SCAN"], "under the valence edge": ["TASK"]}, "in_HSE06": {"both_charges_can_be_the_lowest": true, "mass_weighted_distortion_angstrom_root_u": 16.7, "note": "The two charges differ in their bonds, so the distortion and any relaxation energy include that rebonding, which may have a barrier.", "from the edges of amorphous ZrO₂, eV": {"over_valence": 1.61, "under_conduction": 3.45}, "from the edges of amorphous Al₂O₃, eV": {"over_valence": 1.57, "under_conduction": 3.87}}}, {"charges": "−1/−2", "eV": {"HSE06": 1.68, "HISS": 2.23, "TASK": 0.99, "r²SCAN": 1.03}, "against amorphous ZrO₂": {"in the gap": ["HSE06", "HISS", "TASK", "r²SCAN"]}, "in_HSE06": {"both_charges_can_be_the_lowest": true, "mass_weighted_distortion_angstrom_root_u": 3.3, "from the edges of amorphous ZrO₂, eV": {"over_valence": 1.68, "under_conduction": 3.39}, "from the edges of amorphous Al₂O₃, eV": {"over_valence": 1.63, "under_conduction": 3.8}, "at the fixed atoms of charge −1": {"vertical_level_eV": 3.38, "relaxation_energy_eV": 1.7}, "at the fixed atoms of charge −2": {"vertical_level_eV": 0.23, "relaxation_energy_eV": 1.45}}}], "U = E(q+1) + E(q−1) − 2E(q), in eV, by q": {"+1": {"HSE06": -0.43, "HISS": -0.41, "TASK": -0.18, "r²SCAN": -0.3}, "0": {"HSE06": 0.47, "HISS": 0.67, "TASK": -0.39, "r²SCAN": 0.15}, "−1": {"HSE06": 0.07, "HISS": -0.06, "TASK": 1.03, "r²SCAN": 0.49}}, "charge_states": [{"charge": "+2", "formation_energy_eV": {"HSE06": -1.41, "HISS": -2.4, "r²SCAN": 0.13}, "in_HSE06": {"net_spin_moment_mu_B": 0, "atoms": [{"atom": "O251", "bonds_angstrom": {"O116": 1.437, "Al140": 1.756}, "bond_angles_degrees": [106.7], "iao_charge": -0.44}, {"atom": "Zr15", "bonds_angstrom": {"O179": 1.945, "O44": 1.98, "O103": 1.99, "O50": 2.089, "O226": 2.238, "O221": 2.285}, "iao_charge": 1.59, "iao_charge_in_the_clean_stack": 1.63}, {"atom": "O66", "bonds_angstrom": {"Al158": 1.766, "Zr29": 2.144, "Zr13": 2.18}, "bond_angles_degrees": [104.9, 115.4, 120.7], "iao_charge": -0.87, "iao_charge_in_the_clean_stack": -0.89}, {"atom": "Zr28", "bonds_angstrom": {"O222": 1.944, "O57": 1.997, "O58": 2.073, "O89": 2.08, "O79": 2.096, "O90": 2.627}, "iao_charge": 1.61, "iao_charge_in_the_clean_stack": 1.62}, {"atom": "O184", "bonds_angstrom": {"Zr37": 2.015, "Zr36": 2.099, "Zr3": 2.145}, "bond_angles_degrees": [92.2, 110.5, 134.5], "iao_charge": -0.74, "iao_charge_in_the_clean_stack": -0.79}, {"atom": "Zr36", "bonds_angstrom": {"O47": 2.047, "O51": 2.066, "O89": 2.083, "O184": 2.099, "O175": 2.112, "O75": 2.197}, "iao_charge": 1.61, "iao_charge_in_the_clean_stack": 1.62}, {"atom": "O237", "bonds_angstrom": {"Zr29": 2.107, "Zr14": 2.248, "Zr9": 2.253}, "bond_angles_degrees": [100.1, 104.2, 136.9], "iao_charge": -0.87, "iao_charge_in_the_clean_stack": -0.89}, {"atom": "Zr38", "bonds_angstrom": {"O202": 1.994, "O214": 2.061, "O219": 2.095, "O86": 2.131, "O189": 2.226, "O120": 2.279}, "iao_charge": 1.66, "iao_charge_in_the_clean_stack": 1.65}], "new_bonds_angstrom": {"Zr9–O237": 2.25, "Zr40–O111": 2.41, "O50–O221": 1.46, "O115–Al126": 2.07, "O116–O251": 1.44, "Al140–O251": 1.76}, "broken_bonds_angstrom": {"Zr15–O66": 3.07, "Zr28–O184": 2.98, "Zr36–O237": 3.12, "Zr38–O46": 2.89, "Zr40–O50": 3.77, "O86–Al161": 2.78, "O116–Al140": 2.57}, "largest_move_of_a_host_atom_angstrom": {"within 5 Å": 0.76, "beyond": 0.58}, "localised_orbitals": [{"eV": -0.22, "spin": "both", "filling": 1.0, "share_on_the_near_atoms": 0.78, "largest_shares": {"O251": 0.36, "O116": 0.29}}], "included_correction_for_periodic_images_eV": 0.17, "near_atoms_angstrom": {"O251": [-0.07, 0.02, -0.13], "O116": [0.13, 1.33, -0.69], "Al140": [1.45, -0.43, 0.64], "Al159": [-2.29, -0.56, 0.05], "O188": [-2.14, 1.25, 0.52], "O205": [-1.61, -1.54, 1.42], "O228": [2.56, -0.1, -0.66], "O78": [1.31, -2.19, 0.94], "Al123": [-1.59, 2.11, -0.96], "O208": [-1.79, -1.84, -1.25], "O63": [1.85, 0.07, 2.29], "Al152": [0.86, 2.87, 0.27], "O119": [0.34, 2.41, 1.88], "Al149": [-1.75, 1.52, 2.25], "O223": [-0.84, 0.41, 3.32], "O221": [-1.04, 1.65, -2.85], "Al131": [2.48, 0.02, -2.44], "O50": [-1.88, 2.32, -3.85], "Al158": [-4.26, 1.57, -1.91], "Zr15": [-1.76, 0.38, -4.62], "O44": [-3.11, -1.0, -4.2], "O103": [-0.68, -1.19, -5.19], "O226": [0.11, 1.35, -5.38], "O66": [-4.52, 1.3, -3.63], "Zr13": [-5.43, -0.6, -4.16], "O179": [-2.35, 0.78, -6.43], "Zr29": [5.45, 2.76, -4.82], "O90": [0.28, 1.06, -8.41], "Zr14": [4.51, 0.63, -7.23], "O47": [-2.94, 3.31, -7.51], "O237": [4.97, 2.81, -6.88], "O120": [-3.94, 3.32, 7.58], "O89": [-2.28, 1.1, -8.87], "O189": [-0.85, 4.14, 8.26], "Zr9": [3.91, 4.78, -7.15], "O58": [-2.25, -1.43, -9.19], "O51": [-4.73, 0.7, -8.37], "O57": [0.51, -0.96, -10.07], "Zr36": [-3.88, 2.43, -9.1], "O202": [-3.98, -4.83, 8.23], "Zr28": [-1.23, 0.0, -10.28], "O214": [-1.67, -4.62, 9.27], "Zr38": [-2.86, 4.72, 9.02], "O86": [-2.72, 2.94, 10.19], "O79": [-0.05, 1.33, -11.41], "O184": [-2.82, 2.44, -10.92], "O175": [-4.06, 4.34, -9.98], "Zr37": [-1.0, 3.11, -11.49], "O222": [-2.34, -0.47, 11.75], "O75": [5.45, 2.25, -10.52], "O219": [-3.46, 5.26, 10.96], "Zr3": [-4.37, 3.54, 11.65]}}, "change of HSE06's formation energy in a cell of twice the area, eV": 0.14, "higher_forms_without_the_electronic_search": {"r²SCAN": [{"eV_higher": 0.23, "net_spin_moment_mu_B": 0, "new_bonds_angstrom": {"Zr9–O237": 2.28, "Zr40–O111": 2.53, "O50–O221": 1.5, "O115–Al126": 2.29, "O116–O251": 1.47, "Al123–O251": 1.89}, "broken_bonds_angstrom": {"Zr15–O66": 2.95, "Zr36–O237": 3.05, "Zr40–O50": 3.56, "O86–Al161": 2.68, "O116–Al123": 2.51}}, {"eV_higher": 1.4, "net_spin_moment_mu_B": 0, "new_bonds_angstrom": {"Zr22–O53": 2.32, "O115–Al126": 2.2, "Al131–O244": 1.9, "Al131–O251": 2.28, "Al134–O251": 1.89, "Al152–O247": 2.2, "O247–O251": 1.36}, "broken_bonds_angstrom": {"O96–Al146": 2.67, "Al131–O247": 3.2, "Al134–O247": 2.53}}, {"eV_higher": 2.0, "net_spin_moment_mu_B": 0, "new_bonds_angstrom": {"O115–Al126": 2.24, "Al131–O251": 1.83, "Al140–O251": 2.01, "O228–O251": 1.44}, "broken_bonds_angstrom": {"Al131–O228": 2.47}}]}}, {"charge": "+1", "formation_energy_eV": {"HSE06": 0.16, "HISS": -0.37, "r²SCAN": 0.82}, "in_HSE06": {"net_spin_moment_mu_B": 1, "atoms": [{"atom": "O251", "bonds_angstrom": {"O116": 1.293, "Al140": 1.812}, "bond_angles_degrees": [106.5], "iao_charge": -0.2}, {"atom": "O116", "bonds_angstrom": {"O251": 1.293, "Al152": 2.042, "Al123": 2.064}, "bond_angles_degrees": [94.4, 112.2, 137.3], "iao_charge": -0.15, "iao_charge_in_the_clean_stack": -0.91}, {"atom": "O96", "bonds_angstrom": {"Al162": 1.776, "Al152": 1.835, "Al172": 1.925}, "bond_angles_degrees": [97.0, 101.2, 132.1], "iao_charge": -0.9, "iao_charge_in_the_clean_stack": -0.87}, {"atom": "Al146", "bonds_angstrom": {"O115": 1.768, "O185": 1.784, "O211": 1.794, "O218": 1.795}, "bond_angles_degrees": [83.7, 93.1, 100.5, 113.6, 115.2, 150.9], "iao_charge": 1.37, "iao_charge_in_the_clean_stack": 1.33}, {"atom": "Al140", "bonds_angstrom": {"O228": 1.722, "O63": 1.751, "O78": 1.766, "O251": 1.812}, "bond_angles_degrees": [94.5, 99.7, 101.7, 112.2, 115.4, 129.6], "iao_charge": 1.4, "iao_charge_in_the_clean_stack": 1.38}], "new_bonds_angstrom": {"O115–Al126": 2.07, "O116–O251": 1.29, "Al140–O251": 1.81}, "broken_bonds_angstrom": {"O96–Al146": 2.46, "O116–Al140": 2.51}, "largest_move_of_a_host_atom_angstrom": {"within 5 Å": 0.55, "beyond": 0.52}, "hirshfeld_spins": {"O116": 0.48, "O251": 0.41}, "hyperfine_couplings_MHz": [{"atom": "O116", "isotope": "O-17", "isotropic": -59.3, "principal_values": [-246.3, 32.9, 35.5]}, {"atom": "O251", "isotope": "O-17", "isotropic": -39.4, "principal_values": [-195.2, 36.9, 40.0]}, {"atom": "Al140", "isotope": "Al-27", "isotropic": -11.9, "principal_values": [-13.1, -12.6, -10.1]}, {"atom": "O221", "isotope": "O-17", "isotropic": -4.4, "principal_values": [-12.0, -0.7, -0.6]}], "localised_orbitals": [{"eV": 2.04, "spin": "down", "filling": 0.0, "share_on_the_near_atoms": 0.96, "largest_shares": {"O116": 0.46, "O251": 0.4}}], "included_correction_for_periodic_images_eV": 0.11, "near_atoms_angstrom": {"O251": [0.15, -0.03, -0.06], "O116": [0.28, 1.2, -0.45], "Al140": [1.73, -0.51, 0.68], "O188": [-2.03, 1.14, 0.43], "Al159": [-2.43, -0.64, 0.03], "O205": [-1.61, -1.57, 1.38], "Al123": [-1.5, 2.01, -1.1], "O228": [2.65, -0.13, -0.73], "O78": [1.43, -2.23, 0.94], "O208": [-1.82, -1.85, -1.26], "O63": [1.91, 0.08, 2.32], "O221": [-0.84, 1.28, -2.62], "O119": [0.41, 2.44, 1.88], "Al152": [0.99, 2.95, 0.32], "Al149": [-1.75, 1.48, 2.19], "O223": [-0.8, 0.4, 3.25], "Al131": [2.54, 0.07, -2.52], "O96": [1.26, 4.76, 0.47], "O218": [-0.8, -4.89, 1.19], "O115": [1.38, -4.14, 3.07], "Al172": [-0.38, 5.31, -0.38], "Al162": [2.96, 4.9, -0.03], "O211": [1.47, 4.49, 3.26], "Al146": [0.25, -5.4, 2.55], "O185": [-1.13, 5.32, 3.64]}}, "change of HSE06's formation energy in a cell of twice the area, eV": 0.02, "higher_forms_without_the_electronic_search": {"HSE06": [{"eV_higher": 0.22, "net_spin_moment_mu_B": 1, "new_bonds_angstrom": {"Zr2–O251": 2.35, "O115–Al168": 1.86, "Al131–O244": 1.83, "Al134–O251": 1.95, "O247–O251": 1.3}, "broken_bonds_angstrom": {"Al134–O247": 2.73, "Al168–O244": 2.79}}], "r²SCAN": [{"eV_higher": 0.17, "net_spin_moment_mu_B": 1, "new_bonds_angstrom": {"O115–Al126": 2.09, "O116–O251": 1.36, "Al140–O251": 1.91}, "broken_bonds_angstrom": {"O116–Al123": 2.65}}, {"eV_higher": 0.25, "net_spin_moment_mu_B": 1, "new_bonds_angstrom": {"O115–Al126": 2.1, "Al131–O251": 1.88, "Al134–O251": 1.88, "Al152–O247": 1.95, "O247–O251": 1.48}, "broken_bonds_angstrom": {"O96–Al146": 2.78, "O116–Al123": 2.5, "Al131–O247": 2.95, "Al134–O247": 2.57}}, {"eV_higher": 0.77, "net_spin_moment_mu_B": 1, "new_bonds_angstrom": {"Zr22–O53": 2.3, "Zr24–O247": 2.81, "Zr31–O99": 2.54, "Zr36–O52": 2.44, "Al131–O244": 1.92, "Al131–O251": 1.99, "Al134–O251": 1.9, "O247–O251": 1.32}, "broken_bonds_angstrom": {"Zr7–O52": 3.52, "Zr36–O184": 3.17, "Al131–O247": 2.95, "Al134–O247": 2.5}}, {"eV_higher": 0.92, "net_spin_moment_mu_B": 1, "new_bonds_angstrom": {"O115–Al126": 2.16, "Al124–O251": 1.85, "Al140–O251": 1.79, "O228–O251": 1.48}, "broken_bonds_angstrom": {"Al124–O228": 2.97}}]}}, {"charge": "0", "formation_energy_eV": {"HSE06": 1.3, "HISS": 1.25, "r²SCAN": 1.21}, "in_HSE06": {"net_spin_moment_mu_B": 0, "atoms": [{"atom": "O251", "bonds_angstrom": {"O116": 1.433, "Al140": 1.732}, "bond_angles_degrees": [101.7], "iao_charge": -0.45}, {"atom": "O116", "bonds_angstrom": {"O251": 1.433, "Al152": 1.861, "Al123": 1.918}, "bond_angles_degrees": [97.1, 105.8, 131.8], "iao_charge": -0.47, "iao_charge_in_the_clean_stack": -0.91}, {"atom": "Al140", "bonds_angstrom": {"O251": 1.732, "O228": 1.743, "O63": 1.781, "O78": 1.79}, "bond_angles_degrees": [98.9, 102.7, 104.2, 111.6, 116.3, 122.0], "iao_charge": 1.39, "iao_charge_in_the_clean_stack": 1.38}], "new_bonds_angstrom": {"O115–Al126": 2.08, "O116–O251": 1.43, "Al140–O251": 1.73}, "broken_bonds_angstrom": {"O116–Al140": 2.46}, "largest_move_of_a_host_atom_angstrom": {"within 5 Å": 0.42, "beyond": 0.49}, "localised_orbitals": [{"eV": 0.35, "spin": "both", "filling": 1.0, "share_on_the_near_atoms": 0.89, "largest_shares": {"O116": 0.37, "O251": 0.36}}], "included_correction_for_periodic_images_eV": 0.0, "near_atoms_angstrom": {"O251": [0.0, 0.0, 0.0], "O116": [0.27, 1.32, -0.5], "Al140": [1.54, -0.46, 0.64], "Al159": [-2.33, -0.6, 0.03], "O188": [-2.1, 1.22, 0.43], "O205": [-1.61, -1.56, 1.4], "Al123": [-1.42, 2.02, -1.08], "O228": [2.62, -0.13, -0.7], "O78": [1.39, -2.22, 0.94], "O208": [-1.81, -1.87, -1.26], "O63": [1.9, 0.07, 2.3], "Al152": [0.89, 2.86, 0.33], "O221": [-0.88, 1.33, -2.69], "Al149": [-1.69, 1.51, 2.18], "O119": [0.33, 2.45, 1.95], "O223": [-0.79, 0.39, 3.29], "Al131": [2.5, 0.06, -2.47]}}, "change of HSE06's formation energy in a cell of twice the area, eV": 0.03, "higher_forms_without_the_electronic_search": {"HSE06": [{"eV_higher": 0.23, "net_spin_moment_mu_B": 0, "new_bonds_angstrom": {"Zr2–O251": 2.26, "Zr22–O94": 2.37, "Zr24–O251": 2.52, "Al131–O244": 2.06, "Al134–O251": 1.9, "O247–O251": 1.44}, "broken_bonds_angstrom": {"Al134–O247": 2.77}}], "r²SCAN": [{"eV_higher": 0.13, "net_spin_moment_mu_B": 0, "new_bonds_angstrom": {"Zr2–O251": 2.27, "Zr22–O94": 2.37, "Zr24–O251": 2.55, "Al131–O244": 2.05, "Al134–O251": 1.89, "O247–O251": 1.48}, "broken_bonds_angstrom": {"Al134–O247": 2.77}}, {"eV_higher": 0.23, "net_spin_moment_mu_B": 0, "new_bonds_angstrom": {"O115–Al126": 2.14, "O116–O251": 1.53, "Al140–O251": 1.88, "Al159–O251": 2.16}, "broken_bonds_angstrom": {"O116–Al123": 2.52}}, {"eV_higher": 0.31, "net_spin_moment_mu_B": 0, "new_bonds_angstrom": {"Zr22–O53": 2.57, "O115–Al126": 2.19, "Al131–O251": 1.88, "Al134–O251": 1.89, "Al152–O247": 2.06, "O247–O251": 1.49}, "broken_bonds_angstrom": {"O96–Al146": 2.67, "Al131–O247": 3.02, "Al134–O247": 2.55}}, {"eV_higher": 0.42, "net_spin_moment_mu_B": 0, "new_bonds_angstrom": {"Zr2–O251": 2.55, "Zr24–O251": 2.17, "Al134–O251": 1.95, "O242–O251": 1.46}, "broken_bonds_angstrom": {"Al134–O242": 2.8}}, {"eV_higher": 0.54, "net_spin_moment_mu_B": 0, "new_bonds_angstrom": {"Zr2–O251": 2.09, "Al131–O251": 1.95, "O247–O251": 1.5}, "broken_bonds_angstrom": {"Zr2–O247": 2.85}}, {"eV_higher": 0.63, "net_spin_moment_mu_B": 0, "new_bonds_angstrom": {"Zr22–O83": 2.81, "Zr22–O94": 2.39, "Zr24–O247": 2.23, "Al131–O244": 2.06, "Al131–O251": 1.9, "Al134–O251": 1.84, "O247–O251": 1.44}, "broken_bonds_angstrom": {"Zr7–O52": 3.11, "Zr24–O94": 2.84, "Zr36–O184": 2.88, "Al131–O247": 2.91, "Al134–O247": 2.54}}, {"eV_higher": 0.69, "net_spin_moment_mu_B": 0, "new_bonds_angstrom": {"O115–Al168": 2.12, "Al134–O251": 1.93, "Al152–O251": 1.99, "Al162–O251": 2.03, "O191–O251": 1.46}, "broken_bonds_angstrom": {"Al134–O191": 3.04}}, {"eV_higher": 0.78, "net_spin_moment_mu_B": 0, "new_bonds_angstrom": {"O115–Al126": 2.26, "Al131–O251": 1.79, "Al140–O251": 1.96, "O228–O251": 1.51}, "broken_bonds_angstrom": {"Al131–O228": 2.32}}, {"eV_higher": 0.79, "net_spin_moment_mu_B": 2, "new_bonds_angstrom": {"O115–Al126": 2.03, "Al140–O251": 1.96, "Al168–O251": 1.97}, "broken_bonds_angstrom": {"O116–Al123": 2.29}}]}}, {"charge": "−1", "formation_energy_eV": {"HSE06": 2.91, "HISS": 3.53, "r²SCAN": 1.76}, "in_HSE06": {"net_spin_moment_mu_B": 1, "atoms": [{"atom": "O251", "bonds_angstrom": {"Al131": 1.971, "Al168": 2.12, "Zr22": 2.361}, "bond_angles_degrees": [86.6, 99.0, 135.9], "iao_charge": -0.48}, {"atom": "Zr4", "bonds_angstrom": {"O77": 2.029, "O41": 2.056, "O53": 2.108, "O54": 2.11, "O250": 2.142, "O246": 2.279}, "iao_charge": 1.61, "iao_charge_in_the_clean_stack": 1.61}, {"atom": "O114", "bonds_angstrom": {"Zr21": 2.109, "Zr1": 2.18, "Zr7": 2.337}, "bond_angles_degrees": [93.7, 96.5, 108.1], "iao_charge": -0.86, "iao_charge_in_the_clean_stack": -0.87}, {"atom": "Zr40", "bonds_angstrom": {"O90": 1.999, "O104": 2.04, "O47": 2.174, "O179": 2.186, "O89": 2.205, "O226": 2.281}, "iao_charge": 1.63, "iao_charge_in_the_clean_stack": 1.64}, {"atom": "O50", "bonds_angstrom": {"Zr15": 2.038, "Zr17": 2.07, "Zr2": 2.188}, "bond_angles_degrees": [96.5, 103.1, 141.1], "iao_charge": -0.78, "iao_charge_in_the_clean_stack": -0.82}, {"atom": "O88", "bonds_angstrom": {"Al124": 1.801, "Al158": 1.919, "Zr13": 2.098}, "bond_angles_degrees": [99.9, 114.5, 139.6], "iao_charge": -0.84, "iao_charge_in_the_clean_stack": -0.86}, {"atom": "Al131", "bonds_angstrom": {"O247": 1.84, "O82": 1.871, "O116": 1.918, "O228": 1.921, "O251": 1.971, "O221": 2.021}, "iao_charge": 1.21, "iao_charge_in_the_clean_stack": 1.28}, {"atom": "O116", "bonds_angstrom": {"Al140": 1.76, "Al152": 1.844, "Al131": 1.918}, "bond_angles_degrees": [92.1, 116.8, 117.9], "iao_charge": -0.9, "iao_charge_in_the_clean_stack": -0.91}], "new_bonds_angstrom": {"Zr22–O251": 2.36, "O88–Al158": 1.92, "O115–Al126": 2.07, "O116–Al131": 1.92, "O119–Al149": 2.07, "Al123–O245": 2.24, "Al128–O195": 2.11, "Al131–O221": 2.02, "Al131–O251": 1.97, "Al133–O232": 1.93, "Al168–O251": 2.12}, "broken_bonds_angstrom": {"Zr4–O114": 2.87, "Zr40–O50": 3.12, "O88–Al131": 3.93, "O116–Al123": 2.55, "Al124–O232": 2.76}, "largest_move_of_a_host_atom_angstrom": {"within 5 Å": 1.5, "beyond": 0.73}, "hirshfeld_spins": {"O251": 0.77}, "hyperfine_couplings_MHz": [{"atom": "O251", "isotope": "O-17", "isotropic": -56.3, "principal_values": [-315.8, 72.7, 74.2]}, {"atom": "O208", "isotope": "O-17", "isotropic": -31.7, "principal_values": [-54.8, -20.2, -20.1]}, {"atom": "O244", "isotope": "O-17", "isotropic": -22.2, "principal_values": [-52.4, -7.3, -6.9]}, {"atom": "O228", "isotope": "O-17", "isotropic": -8.6, "principal_values": [-21.7, -2.0, -1.9]}], "localised_orbitals": [{"eV": 2.85, "spin": "down", "filling": 0.0, "share_on_the_near_atoms": 0.95, "largest_shares": {"O251": 0.72}}], "included_correction_for_periodic_images_eV": 0.02, "near_atoms_angstrom": {"O116": [0.53, 0.85, -0.25], "Al140": [1.49, -0.37, 0.58], "O188": [-1.95, 1.04, 0.45], "O251": [0.67, -1.57, -1.55], "Al131": [1.17, 0.29, -1.97], "Al159": [-2.41, -0.69, 0.07], "O205": [-1.58, -1.61, 1.38], "O78": [1.31, -2.13, 0.95], "Al123": [-1.66, 1.79, -1.16], "Al152": [0.8, 2.6, 0.24], "O228": [2.61, -0.21, -0.8], "O221": [-0.63, 1.0, -2.55], "O208": [-1.78, -1.87, -1.25], "O63": [1.88, 0.12, 2.27], "O119": [0.24, 2.38, 1.93], "Al149": [-1.6, 1.48, 2.19], "O223": [-0.78, 0.34, 3.31], "Al168": [1.54, -3.19, -0.49], "O247": [1.85, 1.94, -2.42], "O82": [1.61, -0.46, -3.63], "Al124": [4.33, -0.4, -0.64], "Zr2": [0.37, 2.69, -3.66], "Zr22": [1.46, -2.62, -3.51], "Zr15": [-1.9, 0.6, -4.32], "Al158": [-4.56, 1.51, -1.94], "O50": [-1.75, 2.63, -4.2], "O88": [5.09, 0.16, -2.17], "O226": [0.04, 1.43, -5.37], "Zr17": [-2.54, 4.25, -3.18], "O41": [2.09, -2.2, -5.4], "Zr13": [-5.35, -0.59, -4.05], "O179": [-2.38, 0.76, -6.27], "O53": [-0.05, -3.66, -5.96], "Zr40": [-1.05, 2.21, -7.21], "O77": [0.92, -1.39, -7.51], "O104": [-0.25, 4.05, -6.81], "Zr4": [1.65, -3.24, -7.12], "O90": [0.21, 1.19, -8.38], "O47": [-2.89, 3.37, -7.37], "O250": [3.71, -3.82, -7.02], "O54": [1.78, -5.33, -6.85], "O89": [-2.35, 1.2, -8.68], "O246": [0.16, -4.25, -8.52], "O114": [2.56, -3.35, -9.85], "Zr21": [4.35, -2.23, -9.81], "Zr1": [1.19, -2.37, -11.23], "Zr7": [3.4, -4.91, -11.37]}}, "higher_forms_without_the_electronic_search": {"r²SCAN": [{"eV_higher": 0.6, "net_spin_moment_mu_B": 1, "new_bonds_angstrom": {"O115–Al126": 2.09, "Al140–O251": 2.05, "Al168–O251": 1.96}}, {"eV_higher": 0.81, "net_spin_moment_mu_B": 1, "new_bonds_angstrom": {"Zr2–O251": 2.18, "Al131–O251": 1.74, "Al134–O251": 1.82, "Al152–O247": 1.87}, "broken_bonds_angstrom": {"Al131–O247": 3.85, "Al134–O247": 2.93}}]}}, {"charge": "−2", "formation_energy_eV": {"HSE06": 4.58, "HISS": 5.76, "r²SCAN": 2.79}, "in_HSE06": {"net_spin_moment_mu_B": 0, "atoms": [{"atom": "O251", "bonds_angstrom": {"Al131": 1.872, "Al168": 1.927, "Zr22": 2.144}, "bond_angles_degrees": [88.9, 101.3, 130.4], "iao_charge": -0.88}, {"atom": "Zr4", "bonds_angstrom": {"O41": 2.032, "O77": 2.033, "O53": 2.096, "O54": 2.105, "O250": 2.149, "O246": 2.293}, "iao_charge": 1.6, "iao_charge_in_the_clean_stack": 1.61}, {"atom": "O114", "bonds_angstrom": {"Zr21": 2.108, "Zr1": 2.172, "Zr7": 2.306}, "bond_angles_degrees": [94.3, 97.5, 108.5], "iao_charge": -0.85, "iao_charge_in_the_clean_stack": -0.87}, {"atom": "Zr40", "bonds_angstrom": {"O90": 2.016, "O104": 2.032, "O47": 2.17, "O179": 2.185, "O89": 2.217, "O226": 2.245}, "iao_charge": 1.62, "iao_charge_in_the_clean_stack": 1.64}, {"atom": "O50", "bonds_angstrom": {"Zr15": 2.037, "Zr17": 2.077, "Zr2": 2.222}, "bond_angles_degrees": [95.6, 102.3, 138.6], "iao_charge": -0.78, "iao_charge_in_the_clean_stack": -0.82}, {"atom": "O88", "bonds_angstrom": {"Al124": 1.805, "Al158": 1.923, "Zr13": 2.092}, "bond_angles_degrees": [100.7, 113.7, 139.4], "iao_charge": -0.84, "iao_charge_in_the_clean_stack": -0.86}, {"atom": "Al131", "bonds_angstrom": {"O251": 1.872, "O82": 1.878, "O247": 1.904, "O228": 1.94, "O116": 1.942, "O221": 2.099}, "iao_charge": 1.21, "iao_charge_in_the_clean_stack": 1.28}, {"atom": "O116", "bonds_angstrom": {"Al140": 1.753, "Al152": 1.855, "Al131": 1.942}, "bond_angles_degrees": [90.4, 114.1, 119.9], "iao_charge": -0.9, "iao_charge_in_the_clean_stack": -0.91}], "new_bonds_angstrom": {"Zr12–O117": 2.72, "Zr22–O251": 2.14, "O88–Al158": 1.92, "O115–Al126": 2.06, "O116–Al131": 1.94, "O119–Al149": 2.06, "Al128–O195": 2.11, "Al131–O221": 2.1, "Al131–O251": 1.87, "Al133–O232": 1.93, "Al168–O251": 1.93}, "broken_bonds_angstrom": {"Zr4–O114": 2.93, "Zr40–O50": 3.04, "O88–Al131": 3.94, "O116–Al123": 2.52, "Al124–O232": 2.75}, "largest_move_of_a_host_atom_angstrom": {"within 5 Å": 1.51, "beyond": 0.72}, "localised_orbitals": [{"eV": 0.74, "spin": "both", "filling": 1.0, "share_on_the_near_atoms": 0.86, "largest_shares": {"O251": 0.53, "O244": 0.12, "O208": 0.1}}], "included_correction_for_periodic_images_eV": 0.21, "near_atoms_angstrom": {"O116": [0.5, 0.83, -0.26], "Al140": [1.5, -0.33, 0.59], "O188": [-1.97, 1.04, 0.45], "Al131": [1.16, 0.16, -1.96], "O251": [0.68, -1.63, -1.68], "Al159": [-2.42, -0.69, 0.06], "O205": [-1.57, -1.58, 1.38], "O78": [1.32, -2.09, 0.93], "Al123": [-1.64, 1.81, -1.15], "Al152": [0.81, 2.59, 0.22], "O228": [2.64, -0.2, -0.77], "O221": [-0.67, 1.0, -2.56], "O63": [1.89, 0.15, 2.28], "O208": [-1.91, -1.92, -1.2], "O119": [0.24, 2.39, 1.91], "Al149": [-1.6, 1.49, 2.18], "Al168": [1.54, -3.0, -0.63], "O223": [-0.77, 0.36, 3.33], "O247": [1.82, 1.89, -2.39], "O82": [1.63, -0.41, -3.69], "Al124": [4.35, -0.41, -0.62], "Zr22": [1.46, -2.55, -3.45], "Zr2": [0.38, 2.65, -3.66], "Zr15": [-1.95, 0.61, -4.29], "Al158": [-4.56, 1.5, -1.93], "O50": [-1.76, 2.64, -4.25], "O88": [5.09, 0.15, -2.17], "O226": [0.02, 1.42, -5.38], "Zr17": [-2.52, 4.25, -3.18], "O41": [2.03, -2.21, -5.41], "O179": [-2.4, 0.74, -6.26], "Zr13": [-5.38, -0.61, -4.04], "O53": [-0.11, -3.7, -6.01], "Zr40": [-1.08, 2.21, -7.18], "O77": [0.9, -1.41, -7.54], "O104": [-0.27, 4.04, -6.82], "Zr4": [1.63, -3.26, -7.1], "O90": [0.18, 1.18, -8.38], "O47": [-2.91, 3.36, -7.34], "O250": [3.7, -3.83, -7.04], "O54": [1.76, -5.34, -6.84], "O89": [-2.38, 1.2, -8.66], "O246": [0.15, -4.27, -8.54], "O114": [2.56, -3.36, -9.88], "Zr21": [4.35, -2.25, -9.81], "Zr1": [1.18, -2.37, -11.23], "Zr7": [3.38, -4.91, -11.37]}}, "change of HSE06's formation energy in a cell of twice the area, eV": 0.1, "higher_forms_without_the_electronic_search": {"r²SCAN": [{"eV_higher": 0.54, "net_spin_moment_mu_B": 0, "new_bonds_angstrom": {"O88–Al158": 1.85, "O115–Al126": 1.98, "O116–Al131": 1.93, "O119–Al149": 2.02, "Al128–O195": 2.11, "Al131–O251": 1.86, "Al133–O232": 1.94, "Al134–O228": 1.93, "Al140–O205": 2.06, "Al140–O251": 1.82, "Al168–O251": 1.88}, "broken_bonds_angstrom": {"Zr7–O52": 3.16, "Zr36–O184": 2.88, "O88–Al131": 4.03, "O116–Al123": 2.46, "Al124–O232": 2.53, "Al128–O241": 2.48, "Al140–O228": 3.27}}, {"eV_higher": 0.63, "net_spin_moment_mu_B": 0, "new_bonds_angstrom": {"Zr22–O251": 2.74, "O115–Al126": 2.09, "Al131–O251": 1.92, "Al140–O251": 1.92, "Al168–O251": 1.9}, "broken_bonds_angstrom": {"Al128–O241": 2.42}}]}}], "to_add_to_HSE06's_formation_energies_eV": {"with O from amorphous Al₂O₃ that is in equilibrium with the element Al": 5.0}, "agreement_of_the_functionals": {"formation_energies_of_one_sign": "3 of 5"}, "run_times": ["r²SCAN relaxation in our DFT code, 30 runs (250 to 251 atoms): 46 to 1,233 s each on 16 vCPUs (AMD EPYC, AMD EPYC 9755, Intel Xeon, Intel Xeon 6975P-C, Intel Xeon Platinum 8488C).", "search of the defect's forms with the learned potential PET-MAD, 2 runs (251 atoms): 414 to 571 s each on 16 vCPUs (AMD EPYC).", "r²SCAN single point with a search for lower states in our DFT code, 6 runs (250 to 251 atoms): 138 to 350 s each on 16 vCPUs (AMD EPYC, Intel Xeon, Intel Xeon 6975P-C).", "r²SCAN rough single points on the proposed forms in our DFT code, 8 runs (251 atoms): 34 to 573 s each on 16 vCPUs (AMD EPYC, Intel Xeon).", "relaxations with a learned potential, and not DFT, 10 runs (251 atoms): 7 to 15 s each on one shared H100.", "r²SCAN relaxation in our DFT code, 14 runs (250 to 251 atoms): 12 to 34 s each on one H100.", "HSE06 relaxation in our DFT code (250 atoms): 357 s on 16 vCPUs (AMD EPYC).", "HSE06 single point with a search for lower states in our DFT code (250 atoms): 613 s on 32 vCPUs (AMD EPYC).", "HSE06 relaxation in our DFT code, 13 runs (251 to 501 atoms): 16 to 96 s each on one H100.", "HSE06 single point with a search for lower states in our DFT code, 9 runs (251 atoms): 39 to 93 s each on one H100.", "HISS single point with a search for lower states in our DFT code, 5 runs (251 atoms): 53 to 70 s each on one H100.", "HISS single point with a search for lower states in our DFT code (250 atoms): 638 s on 32 vCPUs (AMD EPYC).", "TASK single point with a search for lower states in our DFT code, 5 runs (251 atoms): 13 to 19 s each on one H100.", "TASK single point with a search for lower states in our DFT code (250 atoms): 159 s on 16 vCPUs (AMD EPYC)."]}